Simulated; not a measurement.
{"formula": "Cu2GeS3", "space_group": "Cc", "property": "core-level binding energy in X-ray photoemission", "of": {"line": "Cu 2p3/2"}, "method": {"name": "HSE06 without the valence electrons' spin–orbit coupling, with a core electron taken out of one atom in a supercell of 36 atoms, and the valence electrons relaxed (ΔSCF)", "program": "dft", "known_error": "In our tests without moments, this calculation in HSE06 put 15 measured lines of elements past Ti too low by 0.4 to 2.8 eV, so only differences between one element's crystals should be set against measurements."}, "notes": ["The hole leaves the supercell charged. The DFT code adds 0.20 eV for its periodic images, with the electrons' permittivity of 10.7 to 12.4 that it gives in r²SCAN.", "Counted from the valence band's top, an energy tells as much of that top as of the atom's charge, and a spectrum that is counted from the Fermi level would lie higher.", "The sites of Cu are numbered as the structure lists them, and a value without a site is the mean over its atoms.", "The energies are the calculation's own, with no measured line to set their scale. In the supercell, the DFT code's search for a lower state of the electrons was off. Satellites, vibrations and surfaces are left out.", "The remaining notes are on the crystal's structure and ground state.", "r²SCAN puts Cu's and Ag's filled d levels too high, so such a compound's gap is typically 0.6 to 1.1 eV too narrow, and can close."], "structure": {"cell": {"a": 6.423, "b": 11.211, "c": 6.443, "beta": 109.05}, "sites": [["Cu", "4a", 0, 0.0848, 0], ["Cu", "4a", 0.0043, 0.2521, 0.4993], ["Ge", "4a", 0.02, 0.4126, 0.0186], ["S", "4a", 0.3796, 0.0824, 0.1328], ["S", "4a", 0.3807, 0.2471, 0.6259], ["S", "4a", 0.384, 0.4155, 0.1243]], "relaxed_in": "r²SCAN", "starting_structure": "a calculated one from the Materials Project"}, "values": {"binding_energy_from_the_valence_band_top_eV": 929.72, "binding_energy_from_the_valence_band_top_by_site_eV": {"Cu1": 929.7, "Cu2": 929.73}, "counted_from": "the valence band's top"}, "ground_state": {"method": "r²SCAN", "program": "dft", "energy_above_hull_meV_per_atom": 9, "magnetic_order": "none"}, "notes_on_the_results": {"notes": ["The same calculation in plain r²SCAN gives a mean of 935.66 eV. Part of that difference is the core's own, and alike in all of the element's crystals."]}, "run_times": {"this_property": ["HSE06 single point (12 atoms, 36 k-points): 20 s on 16 vCPUs (AMD EPYC).", "r²SCAN DFPT permittivity and Born charges with their ground state (12 atoms, 180 k-points, 180-point k-mesh for the density and further k-points of its own for the field's response): 88 s on 16 vCPUs (AMD EPYC).", "pydefect, image-charge correction: 1 s on 4 vCPUs (AMD EPYC).", "HSE06 ΔSCF core-level binding energy from a ground state and a spin-polarised core-hole run, 2 runs (36 atoms, 12 k-points): 10 to 13 min each on 32 vCPUs (AMD EPYC).", "r²SCAN single point (12 atoms, 36 k-points): 18 s on 4 vCPUs (Intel Xeon).", "r²SCAN ΔSCF core-level binding energy from a ground state and a spin-polarised core-hole run, 2 runs (36 atoms, 12 k-points): 55 to 82 s each on 16 vCPUs (AMD EPYC).", "Together these used 13 vCPU-hours."]}}